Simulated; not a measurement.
{"formula": "C10H22O2Sn", "space_group": "P-1", "property": "orbital make-up of the electronic states", "method": {"name": "r²SCAN+rVV10, with Löwdin's projections of the states", "program": "our DFT code", "known_error": "In our tests on 61 crystals, our DFT code and VASP agreed within 0.05 eV on a centre and 1 point on a share nine times in ten, but another choice of orbitals often changes a share by 10 to 60% of itself, and typically moves a centre by 0.1 eV, or by 0.3 for an early metal's d and 0.7 for a metal's p."}, "notes": ["Our DFT code projects the states on free atoms' orbitals, made orthogonal by Löwdin's method, and our own script averages over energy, so counts and shares are approximate.", "A shell's centre is the mean energy of the middle 80% of its filled states, over all its element's atoms, and its marks are the means around their 10% and 90% points. Its count includes its share of the bonds, so a formally empty shell has one too.", "What a shell has below the lowest energy that is counted, as in the 2s bands of N, O and F, is left out, so its count can be short.", "Energies are from the valence-band top, and states are counted down to −12 eV, or −17 for Sn 5s. A shell may have gaps between its marks, so its centre is a mean and needn't be a level. Weight in a distant band can pull a mark far out, and the centre too.", "The shares of the highest filled and the lowest empty state are means over any states that are degenerate with them. Those within 0.3 eV can differ, since a flatter band nearby can outweigh that state.", "The rest of the states lies in shells that aren't named, such as most elements' outer s, or in no orbital, as between the atoms.", "These states are calculated without spin–orbit coupling, which would split Sn 5p.", "The remaining notes are on the crystal's structure and ground state.", "The gap in r²SCAN+rVV10 is typically 20 to 30% too narrow, by our tests."], "values": {"filled_shells": {"Sn 5s": {"electrons_per_atom": 1.7, "centre_eV": -4.08, "lower_mark_eV": -8.3, "upper_mark_eV": -0.4}, "Sn 5p": {"electrons_per_atom": 1.2, "centre_eV": -2.88, "lower_mark_eV": -7.1, "upper_mark_eV": -0.2}, "H 1s": {"electrons_per_atom": 0.6, "centre_eV": -4.99, "lower_mark_eV": -7.8, "upper_mark_eV": -2.9}, "C 2p": {"electrons_per_atom": 2.9, "centre_eV": -5.02, "lower_mark_eV": -7.6, "upper_mark_eV": -2.9}, "O 2p": {"electrons_per_atom": 4.7, "centre_eV": -3.89, "lower_mark_eV": -7.6, "upper_mark_eV": -1.4}}, "shares_within_0.3_eV_of_the_valence_band_top_percent": {"O 2p": 35, "Sn 5p": 29, "Sn 5s": 25, "H 1s": 4, "C 2p": 4, "the rest": 2}, "shares_within_0.3_eV_of_the_conduction_band_bottom_percent": {"Sn 5p": 63, "C 2p": 7, "H 1s": 7, "O 2p": 4, "the rest": 19}, "shares_of_the_highest_filled_state_percent": {"O 2p": 35, "Sn 5p": 29, "Sn 5s": 24, "C 2p": 4, "H 1s": 4, "the rest": 3}, "shares_of_the_lowest_empty_state_percent": {"Sn 5p": 60, "H 1s": 9, "C 2p": 8, "O 2p": 4, "the rest": 20}}, "structure": {"cell": {"a": 6.07, "b": 9.339, "c": 10.991, "alpha": 73.75, "beta": 81.71, "gamma": 84.14}, "sites": [["Sn", "2i", 0.2408, 0.105, 0.4725], ["H", "2i", 0.0025, 0.1338, 0.0061], ["H", "2i", -0.0006, 0.9961, 0.8424], ["H", "2i", 0.1457, 0.5966, 1.0056], ["H", "2i", 0.1554, 0.7147, 0.6562], ["H", "2i", 0.1904, 0.5341, 0.8659], ["H", "2i", 0.2025, 0.6037, 0.3109], ["H", "2i", 0.1916, 0.8148, 0.3971], ["H", "2i", 0.194, 0.3581, 0.196], ["H", "2i", 0.1894, 0.1785, 0.72], ["H", "2i", 0.243, 0.3074, 0.0505], ["H", "2i", 0.189, 0.3263, 0.7908], ["H", "2i", 0.2539, 0.9134, 0.8986], ["H", "2i", 0.251, 0.8483, 0.1532], ["H", "2i", 0.2217, 0.3636, 0.6223], ["H", "2i", 0.2809, 0.1711, 0.195], ["H", "2i", 0.3446, 0.8262, 0.6911], ["H", "2i", 0.3804, 0.6511, 0.8923], ["H", "2i", 0.429, 0.5085, 0.392], ["H", "2i", 0.4003, 0.7132, 0.4901], ["H", "2i", 0.4477, 0.5464, 0.2243], ["H", "2i", 0.4637, 0.9627, 0.1564], ["H", "2i", 0.5239, 0.8159, 0.0817], ["C", "2i", 0.0666, 0.7672, 0.8356], ["C", "2i", 0.0808, 0.8933, 0.8961], ["C", "2i", 0.1667, 0.8102, 0.695], ["C", "2i", 0.1767, 0.2696, 0.1513], ["C", "2i", 0.204, 0.6291, 0.9036], ["C", "2i", 0.2649, 0.2831, 0.7104], ["C", "2i", 0.3846, 0.5913, 0.3053], ["C", "2i", 0.3724, 0.8007, 0.4019], ["C", "2i", 0.4274, 0.8486, 0.1628], ["C", "2i", 0.4824, 0.7414, 0.2889], ["O", "2i", 0.0624, 0.941, 0.6181], ["O", "2i", 0.4508, 0.937, 0.4072]], "relaxed_in": "r²SCAN+rVV10", "starting_structure": "a measured one from the Crystallography Open Database"}, "ground_state": {"method": "r²SCAN+rVV10", "program": "our DFT code", "energy_above_hull_meV_per_atom": 85, "magnetic_order": "none"}, "notes_on_the_results": {"notes": ["The remaining notes are on the crystal's structure and ground state.", "Its volume ends 5% smaller than in the measured structure from which it began. The calculation leaves out thermal and zero-point expansion."]}, "run_times": {"this_property": ["Our DFT code, r²SCAN+rVV10 single point with density of states (70 atoms, 45 k-points, 420-point k-mesh for the density of states): 2.6 min on 16 vCPUs (AMD EPYC)."]}}